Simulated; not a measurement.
{"formula": "Ta2Ni3S8", "space_group": "Pbam", "property": "point defect", "of": {"defect": "Mn on Ni's site", "site": ["Ni", "4g", 0.1484, 0.2681, 0]}, "method": {"name": "r²SCAN supercell at one k-point, searched from several starting structures in PBEsol, corrected for its size, and set against HSE06's band edges", "program": "VASP 6.6.1, with our DFT code for the band edges and the permittivity, and pydefect 0.10.1 for the correction", "known_error": "Twenty-nine levels of Ti to Cu, nearly all in tetrahedral semiconductors, were 0.2 eV from measured ones on average, but both in gaps of over 3.5 eV were 0.8 too high; formation energies were 0.5 eV off for Schottky and Frenkel pairs, nearly all in halides, and a like calculation of neutral oxygen vacancies was 0.8 eV off."}, "notes": ["Where Mn has a partly filled d or f shell, its levels are less sure, since r²SCAN misplaces such a shell.", "Only the nearest neighbours are listed, so longer bonds may be left out."], "caution": "Some of these results are doubtful; see the notes after them.", "values": {"host_band_gap_eV": 1.09, "stable_charges": [1, 0], "transition_levels": [{"charges": "+1/0", "above_valence_band_eV": 0.56, "below_conduction_band_eV": 0.53}], "formation_energy_with_fermi_level_at_valence_band_top_eV": {"+1": -0.2, "0": 0.35}, "formation_energy_with_fermi_level_in_mid_gap_eV": 0.34, "growth_for_these_energies": {"favours_the_defect": "most", "chemical_potentials_from_elements_at_0_K_eV": {"Mn": -2.14, "Ni": -1.17}, "in_equilibrium_with": ["solid MnS from the Materials Project", "solid Ta₂NiS₆ (structure by analogy)"]}, "unpaired_electrons": {"+1": 4, "0": 3}, "capture_of_a_carrier": {"charge_before": 0, "captures": "hole", "zero_phonon_line_eV": 0.56, "relaxation_energy_eV": null, "mean_phonon_energy_meV": null, "huang_rhys_factor": null, "classical_barrier_to_nonradiative_capture_eV": null, "emission_peak_if_radiative_eV": null, "emission_width_at_300_K_eV": null}}, "structure": {"cell": {"a": 10.36, "b": 14.264, "c": 3.327}, "sites": [["Ni", "2a", 0, 0, 0], ["Ni", "4g", 0.1484, 0.2681, 0], ["Ta", "4h", 0.1888, 0.8742, 0.5], ["S", "4g", 0.015, 0.8455, 0], ["S", "4g", 0.2122, -0.0002, 0], ["S", "4h", 0.0788, 0.3604, 0.5], ["S", "4h", 0.2321, 0.7086, 0.5]], "relaxed_in": "r²SCAN", "starting_structure": "a measured one from the Crystallography Open Database"}, "ground_state": {"method": "r²SCAN", "program": "our DFT code", "energy_above_hull_meV_per_atom": 0, "magnetic_order": "none"}, "notes_on_the_results": {"notes": ["Charges from +3 to −3 were calculated, in a supercell of 78 atoms whose images lie 10.0 Å apart. There, at one mean-value k-point, away from Γ, VASP relaxed 40 defect structures with PBEsol, and then, with r²SCAN, the best at each charge that the defect held. A relaxation stops, often at its first step in the second functional, once it is predicted to gain under 4 meV more in the first or 8 meV in the second, and that gain is counted. One that runs out of steps may have up to 50 meV left. The size correction (after Kumagai and Oba) uses a static permittivity of 12.1 to 17.7 by axis. Of two sites it is on the one that is lowest at a charge of +3, by 0.39 eV in PBEsol. Its other charges were started only there, and on another site its levels may differ.", "Aligned by the mean electrostatic potential, HSE06's valence-band top lies 0.41 eV below r²SCAN's, and its conduction-band bottom 0.04 eV below r²SCAN's, whose gap is 0.72 eV with the supercell's settings. These values leave out spin–orbit coupling, which hardly changes the ground state's gap. Unless it is said below, a deep level stays put while those edges move, so its depth changes by that edge's shift.", "At a charge of +1, with four unpaired electrons and 86% of the atoms' spin on one Mn, it has 5 S at 2.32 Å, where Ni had 5 S at 2.24 to 2.34 Å. At a charge of 0, with three unpaired electrons and 87% of the atoms' spin on one Mn, it has 5 S at 2.31 to 2.37 Å, where Ni had 5 S at 2.24 to 2.34 Å.", "At a charge of 0 the defect can capture a hole from the valence-band top, which frees 0.56 eV. The energy that the atoms then give to phonons is uncertain, since before they move the captured carrier may lie partly in a band, so it isn't given, and nor is what follows from it. Any error in HSE06's gap passes into these energies. Transitions within Mn's own d or f shells weren't calculated.", "With the Fermi level at the valence-band top, the formation energy is 2.35 eV at a charge of +3, 3.62 eV at −1 and 6.68 eV at −3. By these runs those charges are never stable, and in a larger cell the defect may not keep them.", "Elemental Mn is taken as antiferromagnetic, body-centred cubic δ-Mn. That came out below α-Mn, the real form at room temperature, in the collinear magnetic orders that we calculated. With the Fermi level less than 0.20 eV above the valence-band top its energy is below zero, so it would form until it had pushed the Fermi level back.", "The remaining notes are on the crystal's structure and ground state.", "At its size, the gap in r²SCAN is typically 20 to 40% too narrow, by our tests, and can be under half the real one."]}, "run_times": {"this_property": ["Our DFT code, HSE06 single point with band energies (26 atoms, 32 k-points, bands at 6 k-points): 5.5 min on 32 vCPUs (AMD EPYC).", "Our DFT code, HSE06 single point (26 atoms, 32 k-points): 3.2 min on 32 vCPUs (AMD EPYC).", "Our DFT code, r²SCAN single point with band energies (26 atoms, 40 k-points, bands at 4 k-points): 34 s on 4 vCPUs (AMD EPYC).", "Our DFT code, r²SCAN DFPT Γ-point phonons, permittivity and Born charges with their ground state (26 atoms, 60 k-points, 144-point k-mesh for the density and further k-points of its own for the field's response): 17 s on one H100 GPU.", "pydefect, finite-size charge corrections, 45 runs: 2 to 4 s each on 4 vCPUs (AMD EPYC), summing to 1.9 min.", "Its runs, timed or not, include those on the perfect crystal, and any on an element, but not those behind its hull of competing phases."]}}